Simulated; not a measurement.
{"series": "Loss of dmamp from M(dmamp) as a radical, in the gas", "what_changes": "the central atom, M", "about": "These values are gathered from the members' own records, and the series may have further members that aren't given here. A pair of members is compared in the methods that have both. The methods disagree on it if two put it in opposite orders, each by more than any stated margin, and it's otherwise too close to tell if one is within that margin. Signs are counted likewise. A percentage is null where the mean size is within the margin. Agreement between methods doesn't show that they're right.", "quantities": [{"quantity": "the reaction's enthalpy at 298 K, in kJ/mol", "methods_and_checks": [{"for": ["Li(dmamp)", "Ga(dmamp)", "In(dmamp)"], "about": "Single points, in Gaussian bases, on PBE0-D3(BJ) structures, with shared vibrational and spin–orbit terms. CCSD(T) is in a triple-zeta basis, with MP2's correction to quadruple zeta. A member may never have been made. The check that follows covers only the members that are marked as within it. On 36 measured main-group bond enthalpies (nearly all to H, halogens or alkyls, and none of them to Ga or In), ωB97M-V is off by a mean of 10 kJ/mol (3.1%), and passes the marks that were set beforehand."}, {"for": ["Cu(dmamp)", "Ag(dmamp)"], "about": "Single points, in Gaussian bases, on PBE0-D3(BJ) structures, with shared vibrational and spin–orbit terms. CCSD(T) is in a triple-zeta basis, with MP2's correction to quadruple zeta. A member may never have been made. The check that follows covers only the members that are marked as within it. On 30 measured transition metals' bond enthalpies (nearly all to F, Cl or methyl, and none of them to Zr or Hf), ωB97M-V is off by a mean of 18 kJ/mol (4.8%), and passes the marks that were set beforehand."}], "members": [{"member": "Li(dmamp)", "note": "The DFT code warned of dmamp in CCSD(T) (large singles), so that method's value is less sure.", "ωB97M-V": 415.3, "PBE0-D3(BJ)": 380.7, "r²SCAN-D4": 367.0, "ωB97M(2)": 412.3, "CCSD(T)": 429.2}, {"member": "Cu(dmamp)", "note": "ωB97M-V's reaction energy is 44 kJ/mol below CCSD(T)'s 354 (both electronic), so the main value is unsure. The DFT code warned of Cu in CCSD(T) (reference not lowest), so that method's value is less sure. The DFT code warned of dmamp in CCSD(T) (large singles), so that method's value is less sure.", "ωB97M-V": 304.8, "PBE0-D3(BJ)": 268.3, "r²SCAN-D4": 279.7, "ωB97M(2)": 327.3, "CCSD(T)": 348.6}, {"member": "Ag(dmamp)", "note": "The DFT code warned of dmamp in CCSD(T) (large singles), so that method's value is less sure.", "ωB97M-V": 226.4, "PBE0-D3(BJ)": 187.0, "r²SCAN-D4": 187.6, "ωB97M(2)": 228.4, "CCSD(T)": 237.7}, {"member": "Ga(dmamp)", "note": "The DFT code warned of dmamp in CCSD(T) (large singles), so that method's value is less sure.", "ωB97M-V": 424.5, "PBE0-D3(BJ)": 404.3, "r²SCAN-D4": 397.4, "ωB97M(2)": 437.9, "CCSD(T)": 442.6}, {"member": "In(dmamp)", "note": "In has a degenerate ground state, whose spin–orbit lowering (about 19 kJ/mol to first order) is treated only roughly, and may be missed in part or wholly. Every method shares that error. The DFT code warned of dmamp in CCSD(T) (large singles), so that method's value is less sure.", "ωB97M-V": 366.9, "PBE0-D3(BJ)": 344.4, "r²SCAN-D4": 337.8, "ωB97M(2)": 378.8, "CCSD(T)": 383.7}], "agreement": {"margin": 4.0, "all methods": {"on_each_member's_sign": {"agree": 5, "disagree": 0}, "on_each_pair's_order": {"agree": 10, "disagree": 0}}, "PBE0-D3(BJ) against ωB97M-V": {"on_each_member's_sign": {"agree": 5, "disagree": 0}, "on_each_pair's_order": {"agree": 10, "disagree": 0}, "mean_difference": -30.6, "mean_absolute_difference_as_percent_of_the_mean_size": 8.8, "mean_absolute_difference_in_changes_between_members_as_percent_of_their_mean_size": 10.3}, "r²SCAN-D4 against ωB97M-V": {"on_each_member's_sign": {"agree": 5, "disagree": 0}, "on_each_pair's_order": {"agree": 10, "disagree": 0}, "mean_difference": -33.7, "mean_absolute_difference_as_percent_of_the_mean_size": 9.7, "mean_absolute_difference_in_changes_between_members_as_percent_of_their_mean_size": 11.5}, "ωB97M(2) against ωB97M-V": {"on_each_member's_sign": {"agree": 5, "disagree": 0}, "on_each_pair's_order": {"agree": 10, "disagree": 0}, "mean_difference": 9.36, "mean_absolute_difference_as_percent_of_the_mean_size": 3.0, "mean_absolute_difference_in_changes_between_members_as_percent_of_their_mean_size": 12.3}, "CCSD(T) against ωB97M-V": {"on_each_member's_sign": {"agree": 5, "disagree": 0}, "on_each_pair's_order": {"agree": 10, "disagree": 0}, "mean_difference": 20.8, "mean_absolute_difference_as_percent_of_the_mean_size": 6.0, "mean_absolute_difference_in_changes_between_members_as_percent_of_their_mean_size": 13.7}}}]}